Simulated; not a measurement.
{"material": "amorphous SiO₂/largely crystalline HfO₂ with an oxide layer of 50% Ac and 50% Sn", "family": "dipole layers between amorphous silica and largely crystalline hafnia", "design": {"dopant": "Ac", "codopant": "Sn", "share": 50}, "added_cations_1e14_per_cm2": {"Ac": 3.63, "Sn": 3.63}, "method": "Learned potentials made this structure. NEP89 quenched the two films, and PET-MAD relaxed them, and then, with every mass set to 25 u, melted the middle of the stack at 5000 K, held it at 3200 K for 4.5 ps, cooled it to 1400 K in 9 ps and then to 100 K, and relaxed it. r²SCAN at 500 eV (PAW, Γ point, dipole correction) then relaxed it for up to 12 steps, towards 0.12 eV/Å. Atoms tagged 0 stayed where the potentials put them, and those tagged 2 moved as one body. The undoped stacks' and crystalline oxides' values were calculated beforehand in the DFT code, with the same PAW files. A threshold shift is the vacuum step of a blank, which is the same stack with a layer of HfO₂, less this stack's.", "check_against_measurements": "This method missed its check: for six elements, differences between mean shifts were 0.32 V off, where 0.25 was allowed and predicting no change gives 0.44. That supports a large change's direction, and not its size. The other quantities are unchecked. No measured shift was compared for Ac. No measured shift was compared for Sn.", "limits": "There is no silicon channel, gate metal or fixed charge, and the layer was put at the interface by hand. The potentials have no explicit long-range electrostatics. PET-MAD's energies favour large dipoles more than r²SCAN's do, so it probably exaggerates differences between layers. The slab's free faces can set its gap. The melt's height is fixed by an assumed volume for each oxide, which the added thickness mostly repeats.", "note": "This is one small glass. Its step scatters from glass to glass by 0.6 to 1.2 V, depending on the layer, so only the mean of many is a prediction. A state's shares are as the DFT code divides it among the atoms, and another division would give other shares.", "zero_of_the_shifts": "The blank only adds HfO₂ to HfO₂, which should shift nothing, yet its vacuum step lies 0.26 ± 0.05 V from that of the stack with no layer, for an unknown cause. So the zero of these shifts is unsure by about that much, and those from the blank were mostly more negative than the measured ones.", "threshold_shift_of_all_cells_V": {"mean": -0.503, "standard_error": 0.077, "cells": 111, "mean_from_the_stack_with_no_layer": -0.244}, "left_out_of_the_mean_because": "the gap was under 0.2 eV", "r2SCAN": {"vacuum_step_hafnia_less_silica_eV": -0.793, "slab_gap_eV": 0.011, "highest_filled_state_shares": {"O": 0.64, "Si": 0.01, "Hf": 0.01, "Sn": 0.33, "Ac": 0.01}, "lowest_empty_state_shares": {"O": 0.89, "Si": 0.0, "Hf": 0.02, "Sn": 0.08, "Ac": 0.01}, "threshold_shift_V": -0.352, "largest_force_left_eV_per_angstrom": 0.071, "dopants": {"Ac": {"effective_coordination_number": 5.64, "oxygen_bond_angstrom": 2.523, "share_of_its_oxygens_on_Si": 0.37, "share_of_its_oxygens_on_Hf": 0.53}, "Sn": {"effective_coordination_number": 4.19, "oxygen_bond_angstrom": 2.009, "share_of_its_oxygens_on_Si": 0.67, "share_of_its_oxygens_on_Hf": 0.13}}, "Si_O_Si_bridges": 39, "oxygens_on_one_Si": 18, "O_O_bonds": 0}, "structure_from_the_learned_potentials": {"cell_angstrom": [10.5, 10.5, 30.0], "elements": "O O O O O O O O O Si O O Si Si O Si Si Si O O O O O O O Si O O O O O Si O O O O O O O O O O Si Si Si O Si O O O Si O O O Si Si O O Si Si Si O Si O Si Si O O Si O Si Si O Hf O O Hf Hf Hf O O Hf Hf O O O O Hf O O O O Hf Hf Hf Hf Hf O O O O Hf Hf O O O Hf O Hf O O O Hf Hf O O Hf O O Hf O Hf O O O Hf Hf O O O O O O Hf O O O O O O O O O O O O O Sn O O Sn Ac Ac O O Ac O O O Sn O Sn O O O Ac", "tags": "0110111011010100010100100010011100100001110011011111110100010000010011112111221212211112112211111122211222221222112122222212122111112212221211111111111111111111111111", "positions_angstrom": [[2.528, 2.356, 8.018], [3.994, 8.992, 9.693], [9.738, 0.539, 10.812], [9.384, 2.866, 5.745], [9.054, 1.778, 18.059], [2.418, 7.644, 11.281], [0.543, 0.509, 16.089], [5.701, 1.542, 8.403], [4.211, 2.053, 10.637], [2.435, 8.458, 9.879], [9.777, 0.232, 6.015], [9.208, 8.546, 10.769], [1.121, 2.605, 8.792], [10.398, 1.898, 11.405], [4.651, 5.591, 5.475], [5.046, 5.304, 8.629], [5.757, 1.38, 6.79], [10.048, 9.694, 9.987], [10.267, 6.33, 7.831], [9.474, 3.158, 11.096], [6.161, 8.542, 8.133], [0.676, 4.146, 8.635], [4.289, 8.81, 13.942], [8.3, 8.687, 6.463], [2.06, 7.514, 8.616], [2.782, 2.344, 6.399], [3.945, 0.621, 12.824], [6.246, 7.569, 5.69], [6.214, 5.723, 7.598], [6.508, 8.292, 10.714], [1.188, 9.514, 9.961], [7.875, 8.184, 11.64], [2.756, 3.814, 5.711], [6.211, 10.37, 6.316], [6.81, 2.332, 10.733], [10.495, 1.789, 7.95], [9.468, 9.701, 8.469], [2.093, 6.323, 6.306], [4.251, 1.66, 6.177], [5.023, 7.016, 16.676], [1.201, 2.151, 10.361], [6.034, 0.157, 14.488], [6.706, 8.83, 6.636], [8.045, 3.649, 6.331], [4.433, 10.412, 14.215], [2.84, 3.084, 12.802], [3.29, 5.213, 6.294], [8.656, 0.101, 14.859], [0.12, 5.072, 13.029], [4.879, 6.599, 9.576], [4.033, 2.138, 12.26], [5.455, 4.021, 9.467], [7.72, 1.453, 12.928], [7.619, 9.286, 12.808], [1.117, 7.121, 7.345], [6.93, 2.719, 12.318], [1.428, 1.684, 5.75], [7.371, 4.934, 5.503], [9.78, 4.975, 8.597], [1.271, 7.498, 15.755], [6.162, 5.963, 5.992], [6.855, 2.518, 6.355], [9.676, 9.382, 6.898], [8.59, 4.231, 7.771], [10.389, 1.69, 6.319], [5.414, 8.145, 9.522], [3.717, 4.89, 7.824], [0.492, 8.458, 6.653], [7.484, 0.085, 13.741], [9.167, 5.588, 9.937], [5.53, 2.437, 9.753], [6.476, 6.352, 16.895], [3.597, 9.021, 24.525], [3.596, 3.6, 18.612], [7.172, 5.499, 20.898], [0.658, 3.29, 15.927], [1.848, 2.62, 24.095], [1.848, 7.869, 24.092], [0.166, 3.035, 18.015], [7.1, 6.58, 24.461], [9.296, 4.551, 18.08], [3.597, 5.205, 22.994], [5.348, 7.868, 24.093], [7.578, 4.126, 12.778], [10.245, 7.207, 16.087], [1.339, 7.979, 14.202], [1.616, 4.392, 18.727], [0.102, 10.456, 22.994], [5.155, 1.476, 18.856], [3.634, 5.382, 20.989], [0.096, 3.771, 24.518], [5.347, 9.336, 22.705], [2.039, 1.19, 20.294], [5.639, 2.244, 20.601], [5.439, 9.925, 19.238], [3.498, 7.609, 17.804], [5.388, 6.031, 20.092], [3.14, 5.736, 13.264], [0.099, 6.582, 24.461], [3.599, 1.331, 24.467], [1.849, 4.085, 22.703], [8.937, 1.214, 20.108], [2.331, 0.198, 17.003], [8.85, 9.34, 22.701], [1.85, 1.358, 22.513], [8.851, 6.61, 22.507], [8.848, 2.618, 24.087], [0.099, 9.023, 24.519], [8.785, 5.696, 19.658], [7.095, 3.769, 24.514], [5.345, 1.357, 22.507], [7.099, 1.33, 24.458], [0.26, 8.919, 19.762], [1.875, 5.787, 20.164], [5.348, 6.608, 22.509], [6.81, 0.258, 20.73], [5.346, 2.619, 24.088], [8.847, 4.088, 22.7], [8.854, 1.36, 22.505], [0.098, 5.204, 22.993], [1.851, 6.607, 22.509], [7.098, 10.453, 22.992], [0.217, 10.49, 21.003], [3.598, 3.772, 24.52], [1.85, 7.574, 19.372], [7.097, 5.205, 22.992], [3.598, 10.454, 22.998], [0.002, 5.355, 20.791], [4.318, 3.342, 16.783], [1.929, 8.65, 16.709], [6.724, 4.864, 16.262], [3.888, 9.635, 17.904], [1.851, 9.333, 22.701], [8.849, 7.872, 24.089], [3.613, 0.024, 20.821], [3.598, 6.58, 24.464], [0.098, 1.33, 24.464], [5.346, 4.086, 22.698], [3.707, 5.728, 18.629], [7.099, 9.021, 24.518], [5.438, 4.01, 19.435], [0.194, 2.313, 19.972], [2.225, 1.96, 18.137], [8.535, 2.892, 15.408], [3.415, 2.68, 20.463], [6.716, 10.022, 17.794], [9.143, 9.919, 19.168], [9.053, 5.013, 11.776], [8.139, 6.754, 12.354], [5.401, 2.782, 12.896], [2.942, 7.672, 13.158], [6.85, 2.64, 17.285], [8.707, 9.181, 16.924], [6.878, 6.236, 18.498], [3.564, 0.526, 15.416], [2.873, 4.155, 15.172], [0.243, 1.739, 12.995], [9.513, 7.412, 19.141], [1.406, 10.217, 18.832], [1.939, 4.777, 11.752], [4.932, 7.913, 19.494], [10.046, 1.73, 14.887], [2.306, 6.303, 16.157], [7.6, 7.224, 16.115], [7.536, 2.676, 20.103], [8.953, 5.306, 15.226]]}, "structure_after_r2SCAN": {"cell_angstrom": [10.5, 10.5, 30.0], "elements": "O O O O O O O O O Si O O Si Si O Si Si Si O O O O O O O Si O O O O O Si O O O O O O O O O O Si Si Si O Si O O O Si O O O Si Si O O Si Si Si O Si O Si Si O O Si O Si Si O Hf O O Hf Hf Hf O O Hf Hf O O O O Hf O O O O Hf Hf Hf Hf Hf O O O O Hf Hf O O O Hf O Hf O O O Hf Hf O O Hf O O Hf O Hf O O O Hf Hf O O O O O O Hf O O O O O O O O O O O O O Sn O O Sn Ac Ac O O Ac O O O Sn O Sn O O O Ac", "tags": "0110111011010100010100100010011100100001110011011111110100010000010011112111221212211112112211111122211222221222112122222212122111112212221211111111111111111111111111", "positions_angstrom": [[2.528, 2.356, 8.018], [3.999, 8.973, 9.731], [9.722, 0.469, 10.781], [9.384, 2.866, 5.745], [9.218, 1.295, 17.977], [2.4, 7.504, 11.228], [0.673, 0.093, 16.011], [5.701, 1.542, 8.403], [4.228, 1.993, 10.6], [2.444, 8.419, 9.889], [9.777, 0.232, 6.015], [9.26, 8.436, 10.728], [1.121, 2.605, 8.792], [10.38, 1.804, 11.394], [4.651, 5.591, 5.475], [5.046, 5.304, 8.629], [5.757, 1.38, 6.79], [10.063, 9.624, 9.976], [10.267, 6.33, 7.831], [9.441, 3.058, 11.099], [6.161, 8.542, 8.133], [0.676, 4.146, 8.635], [4.453, 8.551, 13.716], [8.3, 8.687, 6.463], [2.06, 7.514, 8.616], [2.782, 2.344, 6.399], [4.045, 0.428, 12.726], [6.246, 7.569, 5.69], [6.214, 5.723, 7.598], [6.545, 8.21, 10.665], [1.207, 9.483, 9.992], [7.912, 8.059, 11.565], [2.756, 3.814, 5.711], [6.211, 10.37, 6.316], [6.804, 2.326, 10.745], [10.495, 1.789, 7.95], [9.468, 9.701, 8.469], [2.093, 6.323, 6.306], [4.251, 1.66, 6.177], [5.131, 6.62, 16.594], [1.192, 2.147, 10.366], [6.101, -0.06, 14.432], [6.706, 8.83, 6.636], [8.045, 3.649, 6.331], [4.531, 10.14, 14.082], [2.82, 2.847, 12.74], [3.29, 5.213, 6.294], [8.77, -0.136, 14.728], [0.205, 4.919, 12.876], [4.857, 6.591, 9.571], [4.074, 1.958, 12.213], [5.45, 4.017, 9.472], [7.71, 1.315, 12.887], [7.658, 9.144, 12.731], [1.117, 7.121, 7.345], [6.933, 2.61, 12.346], [1.428, 1.684, 5.75], [7.371, 4.934, 5.503], [9.78, 4.975, 8.597], [1.418, 7.129, 15.672], [6.162, 5.963, 5.992], [6.855, 2.518, 6.355], [9.676, 9.382, 6.898], [8.59, 4.231, 7.771], [10.389, 1.69, 6.319], [5.415, 8.128, 9.515], [3.717, 4.89, 7.824], [0.492, 8.458, 6.653], [7.548, -0.077, 13.672], [9.178, 5.545, 9.946], [5.544, 2.431, 9.743], [6.577, 5.953, 16.838], [3.723, 8.433, 24.415], [3.698, 3.111, 18.611], [7.28, 4.947, 20.807], [0.867, 2.892, 15.893], [1.974, 2.033, 23.985], [1.974, 7.282, 23.983], [0.312, 2.577, 17.956], [7.226, 5.992, 24.352], [9.387, 4.055, 18.039], [3.723, 4.618, 22.885], [5.474, 7.281, 23.984], [7.618, 3.992, 12.844], [10.399, 6.817, 16.009], [1.48, 7.699, 14.147], [1.732, 3.906, 18.69], [0.227, 9.868, 22.884], [5.329, 0.94, 18.832], [3.743, 4.779, 20.866], [0.222, 3.183, 24.409], [5.472, 8.748, 22.596], [2.15, 0.676, 20.222], [5.779, 1.743, 20.55], [5.485, 9.394, 19.294], [3.608, 7.14, 17.743], [5.502, 5.517, 20.012], [3.234, 5.477, 13.102], [0.225, 5.994, 24.351], [3.725, 0.743, 24.358], [1.974, 3.497, 22.593], [9.066, 0.709, 20.016], [2.475, -0.223, 16.916], [8.976, 8.752, 22.592], [1.976, 0.77, 22.403], [8.977, 6.023, 22.397], [8.974, 2.03, 23.978], [0.225, 8.435, 24.409], [8.898, 5.221, 19.615], [7.221, 3.181, 24.404], [5.47, 0.769, 22.397], [7.225, 0.742, 24.348], [0.395, 8.405, 19.625], [1.987, 5.309, 20.11], [5.474, 6.02, 22.4], [6.987, -0.284, 20.664], [5.472, 2.031, 23.978], [8.973, 3.5, 22.59], [8.979, 0.772, 22.396], [0.223, 4.617, 22.883], [1.976, 6.019, 22.4], [7.224, 9.865, 22.882], [0.322, 9.928, 20.894], [3.724, 3.184, 24.411], [1.96, 7.07, 19.27], [7.223, 4.617, 22.883], [3.724, 9.866, 22.889], [0.12, 4.826, 20.701], [4.45, 2.825, 16.81], [2.055, 8.25, 16.665], [6.771, 4.477, 16.169], [4.065, 9.198, 17.799], [1.977, 8.746, 22.591], [8.975, 7.284, 23.98], [3.744, -0.549, 20.716], [3.724, 5.992, 24.355], [0.224, 0.742, 24.355], [5.471, 3.498, 22.589], [3.836, 5.238, 18.514], [7.224, 8.433, 24.408], [5.568, 3.494, 19.376], [0.332, 1.787, 19.915], [2.336, 1.482, 18.108], [8.689, 2.528, 15.414], [3.575, 2.109, 20.424], [6.855, 9.302, 17.894], [9.347, 9.475, 18.948], [9.022, 4.903, 11.745], [8.139, 6.626, 12.274], [5.388, 2.656, 12.922], [3.042, 7.421, 13.054], [6.992, 2.329, 17.339], [8.885, 8.798, 16.686], [6.958, 5.77, 18.441], [3.603, 0.146, 15.283], [3.191, 3.806, 15.153], [0.277, 1.605, 12.956], [9.609, 6.939, 19.097], [1.606, 9.711, 18.759], [1.944, 4.511, 11.799], [4.948, 7.401, 19.468], [10.21, 1.405, 14.877], [2.461, 5.934, 16.029], [7.717, 6.807, 16.076], [7.681, 2.165, 20.008], [9.059, 4.891, 15.216]]}, "run_times": ["melt and quench of 2 cells with the learned potential PET-MAD, 64 runs (166 atoms): 2,729 to 7,114 s each on 4 vCPUs (AMD EPYC, Intel Xeon).", "r²SCAN relaxation, 127 runs (166 atoms): 375 to 3,554 s each on 16 vCPUs (AMD EPYC, Intel Xeon).", "HSE06 single point, 3 runs (166 atoms): 745 to 1,917 s each on 16 vCPUs (AMD EPYC, Intel Xeon)."]}